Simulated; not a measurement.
{"material": "amorphous As₂₀Ge₁₀Te₄₈S₂₂", "family": "selector and phase-change alloys", "design": {"base": "Te", "second": "Ge", "second_percent": 10, "third": "S", "third_percent": 22, "fourth": "As", "fourth_percent": 20}, "nominal_atomic_percent": {"As": 20.0, "Ge": 10.0, "S": 22.0, "Te": 48.0}, "method": "One cell of this glass, which learned potentials quenched from the melt and DFT then relaxed. One cell's values scatter about the glass's. The melts were cooled under a load, which was chosen to bring six trial glasses near their measured densities. So fast a quench leaves more disorder than a real glass has, and the composition may really crystallise or unmix. The cells were relaxed in r²SCAN+rVV10 at one k-point, without spin, first by VASP and then more tightly by our DFT code, which moved this cell's atoms by up to 0.07 Å. The density, the neighbours, the spectrum and HSE06's levels are our DFT code's, of the cells as it left them. The moduli, the formation energy and any dielectric constant are VASP's, of the cells as VASP had left them. A cell counts as relaxed if no force is over 0.15 eV/Å. A learned potential proposes how the ions follow a strain or a field, and directions in which it slides are pinned. That can leave one cell's modulus a fifth too high. The moduli are Voigt's averages, an upper bound. Neighbours are counted within 0.4 Å of the sum of their covalent radii but not across four-membered rings, and their means are over the atoms. The mean bond length averages each kind of bond's median. The formation energy is from the elements' crystals and molecules, whose runs had their own cutoff and k-meshes, with no correction. The electrons' responses are plain r²SCAN's. The spectrum is our DFT code's, of independent electrons on a 2×2×2 mesh, with the empty bands raised by HSE06's shift. Tauc's line is fitted where α is 100,000 to 400,000 per cm. The index is at 1550 nm, from that spectrum alone. The index leaves out the defects' absorption, below the Tauc gap or under 0.25 eV in r²SCAN. From that cut up to the foot of the range of Tauc's fit, or to 0.2 eV above the cut if that is higher, ε₂ is capped by a curve of Tauc's form, (1 − cut/E)², which is scaled to meet the spectrum there, so that ε₂ falls to zero with no step. That shape is a choice. The cut, and the share of ε₂ that the cap keeps, are the whole glass's. A nearly gapless cell's index can be a fifth from the others'. In plain r²SCAN this cell's gap is 0.31 eV at Γ, but 0.05 eV on the spectrum's mesh, so a gap at Γ overstates its band gap.", "check_against_measurements": {"summary": "Against measurements on chalcogenide films and glasses, this method's mean error, and its root-mean-square error in a change, were: density 3% low and 4% (32 cases, and 1 with no value); Young's modulus 14% low and 20% (32 cases); index 7% high and 11% (18 cases); dielectric constant κ 4% high and 24% (8 cases, and 2 with no value); Tauc gap 22% low and 29% (27 cases). Over amorphous materials of all sorts, they were 1% high and 2% for 50 bond lengths, and 1% high and 13% for 53 coordination numbers. Between like materials the Tauc gap did no better than predicting no change. There were too few cases to judge dielectric constant κ. No formation energy or thermal conductivity was compared. The check didn't have the cap on the spectrum, or our DFT code's relaxation, spectra and levels, so the errors with those are untested.", "properties": {"density": {"bar": "met", "least_change_taken_as_resolved": "10%"}, "Young's modulus": {"bar": "missed, with an error in a change of 20%, against a bar of 13% and 44% for predicting no change", "least_change_taken_as_resolved": "22%"}, "refractive index": {"bar": "missed, with an error in a change of 11%, against a bar of 3.5% and 22% for predicting no change", "least_change_taken_as_resolved": "13%"}, "mean bond length": {"bar": "missed, with an error in a change of 2.7% among films, against a bar of 2% and 22% for predicting no change", "least_change_taken_as_resolved": "4%"}, "mean coordination number": {"bar": "missed, with an error in a change of 13% (15% among films), against a bar of 10% and 69% for predicting no change", "least_change_taken_as_resolved": "17%"}}, "failed": {"Tauc gap, between like materials": "an error in a change of 29%, against a bar of 9% and 24% for predicting no change"}}, "atoms_in_the_cell": {"As": 20, "Ge": 10, "S": 22, "Te": 48}, "density_g_per_cm3": 4.748, "youngs_modulus_gpa": null, "mean_coordination": 2.4, "mean_bond_length_angstrom": 2.521, "formation_energy_ev_per_atom": -0.001, "refractive_index": 3.373, "tauc_gap_ev": 1.002, "bulk_modulus_gpa": null, "shear_modulus_gpa": null, "hse06_gap_between_levels_at_gamma_ev": 0.482, "failures": ["It gave no response to a field. As VASP had left it, its gap in r²SCAN is under 0.25 eV, which is too narrow for a finite field."], "structure_from_the_learned_potential": {"cubic_cell_side_angstrom": 14.531, "positions_angstrom": {"As": [[10.28, 6.707, 8.483], [8.915, 10.312, 1.827], [8.396, 9.074, 14.251], [2.756, 2.723, 4.034], [14.452, 9.46, 13.229], [14.1, 8.324, 2.518], [0.256, 2.161, 10.951], [13.176, 12.715, 7.894], [12.881, 7.707, 10.645], [8.42, 5.339, 12.798], [10.693, 8.15, 13.963], [11.166, 1.824, 6.997], [6.594, 3.42, 9.215], [12.934, 9.037, 8.551], [12.57, 1.334, 13.444], [5.258, 4.507, 2.842], [0.355, 12.282, 3.998], [2.854, 8.631, 1.234], [9.61, 1.167, 10.523], [7.424, 12.562, 8.04]], "Ge": [[9.583, 3.671, 7.553], [8.877, 14.483, 5.152], [6.058, 1.075, 9.887], [12.671, 13.89, 10.022], [14.527, 1.855, 5.812], [7.666, 13.585, 2.588], [1.096, 14.528, 3.21], [3.199, 3.361, 10.09], [12.215, 10.323, 4.526], [13.097, 7.448, 6.196]], "S": [[12.866, 3.211, 6.507], [1.712, 3.295, 5.956], [7.661, 0.29, 11.265], [2.945, 0.376, 4.406], [9.755, 4.755, 9.533], [9.607, 13.068, 3.595], [10.144, 1.791, 4.957], [12.023, 9.233, 2.527], [14.126, 1.623, 3.615], [4.781, 3.416, 4.77], [0.408, 8.319, 11.329], [12.663, 12.529, 4.259], [13.727, 13.173, 11.839], [4.526, 3.787, 8.328], [14.069, 9.442, 5.379], [9.164, 13.814, 7.249], [7.559, 2.742, 7.295], [12.878, 1.607, 9.897], [1.389, 2.603, 9.043], [10.504, 13.6, 10.487], [10.087, 6.769, 12.203], [6.847, 0.333, 4.28]], "Te": [[5.724, 7.832, 4.109], [0.337, 11.521, 1.402], [8.754, 8.274, 3.517], [11.421, 4.638, 3.205], [6.087, 11.289, 11.481], [14.114, 7.277, 0.075], [11.418, 4.849, 0.483], [10.248, 2.416, 12.805], [8.089, 0.397, 0.406], [2.992, 11.11, 2.014], [12.07, 0.179, 1.22], [10.805, 10.495, 8.801], [0.144, 10.909, 9.091], [2.612, 10.686, 6.546], [0.732, 14.093, 6.932], [2.556, 2.62, 0.314], [13.854, 5.914, 3.782], [13.68, 5.53, 9.387], [1.562, 0.036, 0.63], [8.168, 8.346, 8.666], [9.887, 5.765, 6.049], [2.629, 5.376, 2.408], [4.573, 12.139, 5.186], [2.838, 7.292, 4.399], [5.399, 8.139, 1.333], [6.496, 6.795, 11.717], [6.507, 6.645, 7.236], [11.896, 10.195, 12.717], [0.8, 6.682, 7.504], [4.411, 5.626, 13.18], [10.103, 9.693, 6.012], [8.595, 10.965, 12.425], [8.208, 3.68, 2.393], [4.846, 12.932, 13.343], [8.223, 5.973, 0.906], [6.52, 11.339, 1.914], [1.363, 14.252, 11.323], [10.181, 13.207, 14.421], [4.223, 7.3, 8.673], [3.361, 8.934, 13.118], [2.318, 5.434, 11.386], [4.116, 10.018, 8.756], [5.276, 2.529, 1.068], [13.732, 3.558, 14.228], [2.548, 11.56, 12.686], [4.161, 1.496, 11.636], [5.261, 14.053, 7.944], [6.915, 11.006, 5.936]]}}, "structure_relaxed_by_dft": {"cubic_cell_side_angstrom": 14.685, "positions_angstrom": {"As": [[10.457, 6.896, 8.46], [9.013, 10.593, 1.754], [8.433, 9.352, 14.347], [2.576, 2.741, 4.108], [14.586, 9.559, 13.482], [14.503, 8.447, 2.6], [0.212, 2.005, 11.12], [13.155, 12.893, 7.905], [13.087, 7.947, 10.661], [8.597, 5.51, 12.829], [10.702, 8.281, 14.239], [11.189, 1.956, 7.119], [6.685, 3.444, 9.505], [13.157, 9.21, 8.492], [12.541, 1.378, 13.518], [5.181, 4.309, 2.807], [0.439, 12.373, 4.089], [3.167, 9.256, 1.449], [9.632, 1.113, 10.623], [7.569, 12.824, 8.269]], "Ge": [[9.633, 3.835, 7.655], [8.905, 0.04, 5.24], [6.125, 1.099, 10.12], [12.694, 14.017, 10.083], [14.532, 1.855, 5.919], [7.598, 13.79, 2.728], [0.943, 14.655, 3.217], [3.225, 3.336, 10.379], [12.45, 10.354, 4.454], [13.374, 7.421, 6.102]], "S": [[12.922, 3.298, 6.563], [1.643, 3.177, 6.122], [7.701, 0.282, 11.495], [2.903, 0.451, 4.197], [9.913, 4.97, 9.572], [9.65, 13.417, 3.601], [10.179, 1.903, 5.068], [12.431, 9.381, 2.416], [14.117, 1.56, 3.731], [4.627, 3.373, 4.792], [0.393, 8.502, 11.516], [12.877, 12.565, 4.284], [13.762, 13.29, 11.893], [4.587, 3.767, 8.636], [14.267, 9.482, 5.399], [9.293, 14.042, 7.306], [7.616, 2.81, 7.542], [12.998, 1.584, 9.969], [1.373, 2.689, 9.3], [10.542, 13.736, 10.707], [10.29, 6.956, 12.383], [6.83, 0.34, 4.487]], "Te": [[5.98, 7.847, 4.186], [0.524, 11.522, 1.528], [9.128, 8.431, 3.261], [11.574, 4.446, 2.999], [6.449, 10.917, 11.037], [14.489, 7.349, 0.184], [11.582, 5.034, 0.333], [10.28, 2.484, 12.827], [7.726, 0.417, 0.472], [3.309, 11.851, 1.664], [11.852, 0.486, 1.213], [11.015, 10.649, 8.651], [0.143, 11.195, 8.962], [2.918, 9.89, 6.496], [0.609, 14.331, 7.086], [2.079, 2.651, 0.387], [14.13, 6.044, 3.78], [14.034, 5.739, 9.584], [1.174, 0.042, 0.585], [8.359, 8.518, 8.652], [9.976, 5.869, 6.052], [2.962, 5.647, 2.282], [4.4, 12.055, 5.638], [3.212, 7.267, 4.595], [5.596, 8.347, 1.449], [6.656, 7.066, 12.049], [6.528, 6.8, 7.413], [12.047, 10.21, 13.058], [0.864, 6.682, 7.498], [4.98, 5.168, 13.279], [10.226, 9.747, 5.701], [8.737, 11.217, 12.531], [8.743, 3.983, 2.63], [5.148, 12.622, 12.797], [8.083, 5.912, 0.809], [6.548, 11.428, 2.296], [1.265, 14.224, 11.291], [9.984, 13.648, 14.591], [4.376, 7.082, 9.134], [3.35, 8.958, 13.453], [2.627, 5.401, 11.846], [3.735, 9.749, 9.161], [4.819, 2.434, 0.979], [13.75, 3.697, 13.989], [2.682, 11.453, 12.579], [4.102, 1.313, 11.77], [5.356, 14.212, 8.197], [6.922, 11.244, 6.243]]}}, "structure_as_vasp_had_left_it": {"cubic_cell_side_angstrom": 14.686, "positions_angstrom": {"As": [[10.469, 6.898, 8.45], [9.021, 10.612, 1.746], [8.422, 9.361, 14.351], [2.573, 2.768, 4.113], [14.585, 9.559, 13.493], [14.521, 8.446, 2.593], [0.218, 1.988, 11.119], [13.146, 12.897, 7.884], [13.097, 7.959, 10.658], [8.587, 5.498, 12.837], [10.687, 8.268, 14.247], [11.191, 1.954, 7.127], [6.692, 3.442, 9.525], [13.171, 9.212, 8.478], [12.525, 1.346, 13.511], [5.2, 4.307, 2.829], [0.451, 12.386, 4.078], [3.185, 9.303, 1.482], [9.619, 1.092, 10.623], [7.548, 12.833, 8.286]], "Ge": [[9.636, 3.834, 7.664], [8.895, 0.05, 5.252], [6.113, 1.099, 10.135], [12.694, 14.01, 10.073], [14.525, 1.865, 5.912], [7.583, 13.81, 2.734], [0.945, 14.675, 3.21], [3.215, 3.345, 10.387], [12.46, 10.356, 4.437], [13.383, 7.425, 6.096]], "S": [[12.914, 3.305, 6.569], [1.632, 3.196, 6.125], [7.693, 0.248, 11.493], [2.9, 0.477, 4.203], [9.931, 4.979, 9.577], [9.64, 13.434, 3.604], [10.174, 1.913, 5.079], [12.447, 9.373, 2.4], [14.11, 1.576, 3.719], [4.617, 3.398, 4.818], [0.396, 8.54, 11.511], [12.887, 12.57, 4.253], [13.776, 13.268, 11.875], [4.595, 3.762, 8.647], [14.28, 9.487, 5.387], [9.283, 14.042, 7.318], [7.616, 2.807, 7.562], [12.998, 1.581, 9.978], [1.372, 2.677, 9.297], [10.544, 13.725, 10.72], [10.257, 6.967, 12.379], [6.817, 0.358, 4.498]], "Te": [[6.012, 7.85, 4.197], [0.557, 11.543, 1.512], [9.145, 8.437, 3.245], [11.585, 4.455, 2.994], [6.453, 10.865, 11.0], [14.509, 7.334, 0.18], [11.593, 5.023, 0.321], [10.268, 2.475, 12.826], [7.702, 0.431, 0.471], [3.355, 11.905, 1.646], [11.84, 0.467, 1.213], [11.025, 10.652, 8.64], [0.158, 11.208, 8.922], [2.921, 9.823, 6.527], [0.607, 14.341, 7.073], [2.085, 2.674, 0.395], [14.155, 6.041, 3.77], [14.063, 5.748, 9.588], [1.179, 0.056, 0.576], [8.362, 8.515, 8.64], [9.975, 5.861, 6.045], [2.993, 5.664, 2.272], [4.357, 12.022, 5.668], [3.237, 7.262, 4.614], [5.608, 8.361, 1.458], [6.636, 7.063, 12.087], [6.535, 6.791, 7.395], [12.038, 10.2, 13.068], [0.885, 6.69, 7.489], [4.935, 5.169, 13.284], [10.232, 9.76, 5.69], [8.739, 11.211, 12.515], [8.752, 3.971, 2.636], [5.163, 12.602, 12.752], [8.075, 5.901, 0.818], [6.547, 11.434, 2.32], [1.272, 14.203, 11.266], [9.955, 13.642, 14.591], [4.388, 7.04, 9.14], [3.333, 8.96, 13.488], [2.594, 5.439, 11.811], [3.726, 9.71, 9.213], [4.823, 2.413, 1.021], [13.753, 3.667, 13.971], [2.682, 11.454, 12.576], [4.093, 1.325, 11.793], [5.333, 14.223, 8.206], [6.906, 11.258, 6.253]]}}, "notes_on_the_results": {"why_null": "Values of youngs_modulus_gpa, bulk_modulus_gpa and shear_modulus_gpa that aren't known to be sound are left out."}, "run_times": ["melt and quench on a learned NEP in LAMMPS, and an anneal on PET-MAD-S 1.6, 6 runs (100 atoms): 761 to 1,229 s each on 4 vCPUs (AMD EPYC, Intel Xeon).", "r²SCAN+rVV10 relaxation in our DFT code, 6 runs (100 atoms): 79 to 309 s each on 8 vCPUs (AMD EPYC, Intel Xeon).", "r²SCAN optical spectrum and HSE06 levels in our DFT code, 6 runs (100 atoms): 120 to 272 s each on 16 vCPUs (AMD EPYC, Intel Xeon)."]}